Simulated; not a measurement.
{"formula": "Zn2V2O7", "space_group": "C2/c", "property": "spin–orbit splittings at the band edges", "method": {"name": "r²SCAN with spin–orbit coupling", "program": "dft", "known_error": "In our tests on 11 semiconductors with no atom heavier than tellurium, r²SCAN's split-off energies were typically 5% under the measured ones (in Carrier and Wei, arXiv:cond-mat/0403409), while its gaps are usually too narrow, and its spin splittings have had only one test against measurement (Sakano et al., arXiv:1205.3005)."}, "notes": ["The bands, and so the gap, were made self-consistent with spin–orbit coupling, with no atom moved.", "The crystal has an inversion, which with time reversal keeps every level twofold, so no band's spins are split.", "Coordinates of k are in the reciprocal axes of the conventional cell.", "The remaining notes are on the crystal's structure and ground state.", "In our tests on thirteen oxides of pentavalent V, the gap in r²SCAN was from 13% narrower than the measured one to 30% wider, and more often wider."], "structure": {"cell": {"a": 7.466, "b": 8.264, "c": 10.099, "beta": 111.62}, "sites": [["Zn", "8f", 0.1774, 0.0744, 0.4792], ["V", "8f", 0.2439, 0.2546, 0.7937], ["O", "4e", 0, 0.6887, 0.25], ["O", "8f", 0.1108, 0.0962, 0.1048], ["O", "8f", 0.2151, 0.2704, 0.3617], ["O", "8f", 0.2162, 0.4167, 0.1143]], "relaxed_in": "r²SCAN", "starting_structure": "a calculated one from the Materials Project"}, "values": {"r²SCAN_gap_without_the_coupling_eV": 2.8, "r²SCAN_gap_with_the_coupling_eV": 2.8, "valence_top_at": "Γ", "conduction_bottom_at": "zone-boundary point k = (0.5, 0.5, 0)", "valence_spin_splitting_meV": 0, "valence_spin_splitting_coefficient_α_eV_Å": 0, "conduction_spin_splitting_meV": 0, "conduction_spin_splitting_coefficient_α_eV_Å": 0}, "ground_state": {"method": "r²SCAN", "program": "dft", "energy_above_hull_meV_per_atom": 0, "magnetic_order": "none"}, "notes_on_the_results": {"notes": ["Without the coupling, neither edge is a threefold level that lies clear of the other bands, so no split-off energy is given."]}, "run_times": {"this_property": ["r²SCAN+SOC single point with band energies (22 atoms, 30 k-points, with a search for the band edges): 12 min on 16 vCPUs (AMD EPYC)."]}}